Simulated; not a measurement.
{"material": "amorphous Ga₂O₃ on 3C-SiC", "family": "amorphous insulators on silicon, germanium and other cubic channels", "design": {"channel": "3C-SiC", "host": "Ga", "guest": null, "share": 0.2, "nitrogen": 0}, "what": "one periodic stack of amorphous Ga₂O₃ and 3C-SiC(001), with two interfaces", "formula": "Ga40C60O80Si70", "method": "A stack is periodic, with two abrupt interfaces on 3C-SiC(001), and has no native oxide, interlayer, hydrogen or fixed charge. Both of the channel's faces end in Si. The insulator has just enough extra anions to take the electrons of the faces' cut bonds. The insulator was melted and quenched between the faces by the learned potential PET-MAD, with every mass set to 25 u, under restraints that keep the channel whole, its back bonds free of anions, the anions apart and the film unpolarised. Then r²SCAN relaxed it for up to about eight steps at one k-point, with the channel's inner planes held, and lined up the two sides by the potentials at their atoms. The insulator's edges are medians over 6 cells of the glass alone, which PET-MAD quenched and r²SCAN relaxed. They are from PBE0 with 1/ε∞ of exact exchange, in one snapshot of PET-MAD's zero-point and 300 K vibrations. The channel's edges are HSE06's at r²SCAN's lattice, with the valence edge raised as spin–orbit coupling raises r²SCAN's. The code is our DFT code, but for the channel's lattice and spin–orbit shift and the glass's ε∞, which are VASP's.", "check_against_measurements": {"summary": "This method failed its check, against internal photoemission from one group on 12 channels and photoemission from seven groups on silicon. Between channels, a change in the insulator's conduction edge over the channel's valence edge was 0.68 eV off (root mean square), where 0.5 was allowed and predicting no change gives 0.70. A change of insulator was 0.69 eV off for electrons, against 0.64, and 0.87 for holes, against 0.92. Without silica, both were about twice as far off as predicting no change. Against internal photoemission, the conduction edges of insulators other than silica lay 0.5 eV too low on silicon, on average, and 0.5 eV too high on germanium. Barriers for holes were 0.7 eV too high on average, and Al₂O₃'s and HfO₂'s on silicon 0.9 to 2.3 eV too high. Nine of the alloy channels weren't compared, SiGe among them. The channel's gap, which the barrier for electrons subtracts, is unchecked, as are the density, the permittivity and the bonds.", "properties": {}}, "caveats": ["The potential feels no long-range field, and it sets where the ions near the interface end up, and so the interface's dipole. Melting eight pairs again in r²SCAN moved their mean barriers by up to 0.7 eV, and the standard errors leave that out.", "A stack has a gap if r²SCAN gives it over 0.3 eV at its one k-point. The others are averaged in, and the mean is unsound if they are the majority.", "By our own rule, a cell is partly crystallised if its cations' strongest Bragg peak is over half a perfect crystal's. Glassy ones have 0.15 to 0.4 of it, and some lie between.", "The hybrid's gaps of these glasses can miss those of real films by about 2 eV either way. Silica's is 9.9 eV against a measured 8.9 (Afanas'ev and Stesmans, 2000)."], "this_stack": {"electron_barrier_ev": -0.134, "hole_barrier_ev": 2.599, "r2scan_gap_at_one_k_point_ev": 1.738}, "mean_of_all_stacks": {"electron_barrier_ev": -0.382, "hole_barrier_ev": 2.847, "percent_with_a_gap": 100.0}, "partly_crystallised": false, "strongest_bragg_peak_of_the_cations": 0.367, "mean_atom_of_the_channel_faces": {"bonds_to_insulator_anions": 2.0, "bonds_to_insulator_cations": 0.0, "bonds_along_the_face": 0.0, "share_with_under_four_bonds": 0.0}, "largest_force_left_ev_angstrom": 0.075, "quench_ps": 14.7, "structure_from_learned_potential": {"lattice_angstrom": [[8.708, 4.354, 0.0], [-4.354, 8.708, 0.0], [0.0, 0.0, 33.556]], "sites_fractional": [["Si", 0.0035, 0.998, 0.3875], ["Si", 0.2991, 0.0977, 0.3883], ["Si", 0.2202, 0.4087, 0.3874], ["Si", 0.5043, 0.5039, 0.3881], ["Si", 0.4322, 0.8219, 0.3962], ["Si", 0.7198, 0.9035, 0.386], ["Si", 0.5837, 0.1959, 0.3864], ["Si", 0.8758, 0.2881, 0.3984], ["Si", 0.7917, 0.5974, 0.387], ["Si", 0.0776, 0.6884, 0.3886], ["C", 0.2508, 0.2497, 0.3568], ["C", 0.3549, 0.9487, 0.3579], ["C", 0.4511, 0.6595, 0.3599], ["C", 0.5464, 0.3514, 0.3556], ["C", 0.651, 0.0503, 0.3556], ["C", 0.7537, 0.749, 0.3546], ["C", 0.8484, 0.4411, 0.3598], ["C", 0.949, 0.1541, 0.3601], ["C", 0.0509, 0.8471, 0.3565], ["C", 0.1502, 0.5502, 0.3558], ["Si", 0.0983, 0.2026, 0.3255], ["Si", 0.2036, 0.8974, 0.3252], ["Si", 0.3013, 0.6054, 0.3254], ["Si", 0.3988, 0.3, 0.3235], ["Si", 0.5006, 0.9989, 0.3239], ["Si", 0.5993, 0.7022, 0.3245], ["Si", 0.7, 0.3975, 0.3248], ["Si", 0.8012, 0.1028, 0.3246], ["Si", 0.9021, 0.7993, 0.3232], ["Si", 0.9988, 0.4953, 0.3253], ["C", 0.15, 0.05, 0.292], ["C", 0.45, 0.15, 0.292], ["C", 0.35, 0.45, 0.292], ["C", 0.65, 0.55, 0.292], ["C", 0.55, 0.85, 0.292], ["C", 0.85, 0.95, 0.292], ["C", 0.75, 0.25, 0.292], ["C", 0.05, 0.35, 0.292], ["C", 0.95, 0.65, 0.292], ["C", 0.25, 0.75, 0.292], ["Si", 0.0, 0.0, 0.2595], ["Si", 0.3, 0.1, 0.2595], ["Si", 0.2, 0.4, 0.2595], ["Si", 0.5, 0.5, 0.2595], ["Si", 0.4, 0.8, 0.2595], ["Si", 0.7, 0.9, 0.2595], ["Si", 0.6, 0.2, 0.2595], ["Si", 0.9, 0.3, 0.2595], ["Si", 0.8, 0.6, 0.2595], ["Si", 0.1, 0.7, 0.2595], ["C", 0.25, 0.25, 0.2271], ["C", 0.35, 0.95, 0.2271], ["C", 0.45, 0.65, 0.2271], ["C", 0.55, 0.35, 0.2271], ["C", 0.65, 0.05, 0.2271], ["C", 0.75, 0.75, 0.2271], ["C", 0.85, 0.45, 0.2271], ["C", 0.95, 0.15, 0.2271], ["C", 0.05, 0.85, 0.2271], ["C", 0.15, 0.55, 0.2271], ["Si", 0.1, 0.2, 0.1946], ["Si", 0.2, 0.9, 0.1946], ["Si", 0.3, 0.6, 0.1946], ["Si", 0.4, 0.3, 0.1946], ["Si", 0.5, 1.0, 0.1946], ["Si", 0.6, 0.7, 0.1946], ["Si", 0.7, 0.4, 0.1946], ["Si", 0.8, 0.1, 0.1946], ["Si", 0.9, 0.8, 0.1946], ["Si", 1.0, 0.5, 0.1946], ["C", 0.15, 0.05, 0.1622], ["C", 0.45, 0.15, 0.1622], ["C", 0.35, 0.45, 0.1622], ["C", 0.65, 0.55, 0.1622], ["C", 0.55, 0.85, 0.1622], ["C", 0.85, 0.95, 0.1622], ["C", 0.75, 0.25, 0.1622], ["C", 0.05, 0.35, 0.1622], ["C", 0.95, 0.65, 0.1622], ["C", 0.25, 0.75, 0.1622], ["Si", 0.0, 0.0, 0.1298], ["Si", 0.3, 0.1, 0.1298], ["Si", 0.2, 0.4, 0.1298], ["Si", 0.5, 0.5, 0.1298], ["Si", 0.4, 0.8, 0.1298], ["Si", 0.7, 0.9, 0.1298], ["Si", 0.6, 0.2, 0.1298], ["Si", 0.9, 0.3, 0.1298], ["Si", 0.8, 0.6, 0.1298], ["Si", 0.1, 0.7, 0.1298], ["C", 0.25, 0.25, 0.0973], ["C", 0.35, 0.95, 0.0973], ["C", 0.45, 0.65, 0.0973], ["C", 0.55, 0.35, 0.0973], ["C", 0.65, 0.05, 0.0973], ["C", 0.75, 0.75, 0.0973], ["C", 0.85, 0.45, 0.0973], ["C", 0.95, 0.15, 0.0973], ["C", 0.05, 0.85, 0.0973], ["C", 0.15, 0.55, 0.0973], ["Si", 0.0984, 0.1985, 0.0641], ["Si", 0.2015, 0.8974, 0.0657], ["Si", 0.2997, 0.5994, 0.0652], ["Si", 0.3994, 0.3014, 0.0652], ["Si", 0.4983, 0.0034, 0.0656], ["Si", 0.5992, 0.7035, 0.0653], ["Si", 0.7031, 0.403, 0.0638], ["Si", 0.8009, 0.1015, 0.0657], ["Si", 0.8992, 0.7987, 0.0654], ["Si", 0.9949, 0.4969, 0.0627], ["C", 0.1535, 0.0452, 0.0336], ["C", 0.4494, 0.1539, 0.0324], ["C", 0.3487, 0.4495, 0.0322], ["C", 0.6506, 0.5573, 0.0314], ["C", 0.5469, 0.8557, 0.0336], ["C", 0.8505, 0.9509, 0.0344], ["C", 0.7526, 0.2495, 0.0318], ["C", 0.0424, 0.3441, 0.0285], ["C", 0.9446, 0.6502, 0.0309], ["C", 0.25, 0.7479, 0.0328], ["Si", 0.0069, 0.981, 0.0031], ["Si", 0.2996, 0.0993, 0.0013], ["Si", 0.1985, 0.3963, 0.0002], ["Si", 0.4973, 0.5079, 0.0018], ["Si", 0.399, 0.803, 0.0016], ["Si", 0.6948, 0.9188, 0.0033], ["Si", 0.6, 0.2056, 0.0018], ["Si", 0.8982, 0.2613, 0.9935], ["Si", 0.7874, 0.634, 0.9967], ["Si", 0.1009, 0.6926, 0.0011], ["O", 0.0397, 0.5727, 0.7273], ["Ga", 0.7392, 0.0166, 0.5532], ["O", 0.6318, 0.8994, 0.5841], ["Ga", 0.553, 0.9801, 0.7262], ["O", 0.9775, 0.6529, 0.6359], ["O", 0.1794, 0.7105, 0.4243], ["O", 0.7577, 0.5618, 0.7575], ["O", 0.3103, 0.7537, 0.6649], ["O", 0.6776, 0.156, 0.5924], ["O", 0.1513, 0.5463, 0.9784], ["O", 0.1343, 0.8201, 0.5785], ["O", 0.5839, 0.8237, 0.7588], ["O", 0.3827, 0.6656, 0.5886], ["O", 0.2401, 0.2545, 0.7071], ["Ga", 0.4878, 0.4867, 0.8524], ["O", 0.9665, 0.1153, 0.9777], ["O", 0.1436, 0.8345, 0.7355], ["Ga", 0.9887, 0.6316, 0.5036], ["O", 0.2029, 0.3683, 0.7709], ["Ga", 0.5901, 0.2416, 0.7751], ["O", 0.6009, 0.4381, 0.8914], ["O", 0.2723, 0.2847, 0.4841], ["O", 0.49, 0.6023, 0.7208], ["O", 0.4296, 0.1821, 0.7913], ["O", 0.3718, 0.0139, 0.7232], ["Ga", 0.6429, 0.4849, 0.7193], ["Ga", 0.9127, 0.5844, 0.6864], ["O", 0.5984, 0.9667, 0.6706], ["O", 0.9168, 0.2763, 0.4477], ["Ga", 0.0891, 0.9373, 0.5344], ["O", 0.4425, 0.1495, 0.4111], ["O", 0.807, 0.554, 0.9562], ["Ga", 0.7089, 0.42, 0.932], ["O", 0.4489, 0.6543, 0.9788], ["O", 0.1984, 0.1324, 0.5615], ["O", 0.6543, 0.6336, 0.5445], ["Ga", 0.0401, 0.4823, 0.6221], ["O", 0.9278, 0.6298, 0.5582], ["O", 0.3915, 0.4662, 0.6503], ["Ga", 0.2022, 0.8549, 0.459], ["O", 0.1715, 0.425, 0.5881], ["O", 0.8095, 0.1845, 0.6638], ["O", 0.8325, 0.5653, 0.4805], ["O", 0.5565, 0.3601, 0.9772], ["O", 0.1513, 0.0402, 0.4128], ["O", 0.9234, 0.3173, 0.7438], ["Ga", 0.7256, 0.8322, 0.659], ["Ga", 0.2526, 0.9014, 0.697], ["Ga", 0.2769, 0.8076, 0.6124], ["O", 0.6499, 0.5491, 0.4119], ["O", 0.7166, 0.3321, 0.8036], ["Ga", 0.5639, 0.7246, 0.583], ["O", 0.0629, 0.1807, 0.6214], ["O", 0.6456, 0.0602, 0.9789], ["O", 0.9907, 0.2749, 0.5196], ["O", 0.8607, 0.9503, 0.411], ["O", 0.925, 0.8177, 0.7785], ["O", 0.6053, 0.6982, 0.638], ["Ga", 0.2018, 0.483, 0.8133], ["O", 0.3755, 0.9628, 0.6038], ["Ga", 0.9521, 0.7854, 0.5937], ["O", 0.1592, 0.9734, 0.6539], ["Ga", 0.0784, 0.6877, 0.7685], ["Ga", 0.336, 0.461, 0.499], ["O", 0.3501, 0.9509, 0.9789], ["Ga", 0.5718, 0.2872, 0.5575], ["O", 0.1429, 0.5132, 0.4963], ["O", 0.7396, 0.7848, 0.9782], ["O", 0.6848, 0.0991, 0.7469], ["O", 0.0112, 0.5368, 0.8074], ["O", 0.9469, 0.0364, 0.7105], ["O", 0.1016, 0.3775, 0.4183], ["Ga", 0.7583, 0.3292, 0.633], ["Ga", 0.0893, 0.3421, 0.4728], ["O", 0.0585, 0.8027, 0.4938], ["Ga", 0.2448, 0.1031, 0.6177], ["Ga", 0.2704, 0.1844, 0.7633], ["Ga", 0.8274, 0.1811, 0.7185], ["O", 0.7153, 0.2432, 0.4124], ["O", 0.4141, 0.4044, 0.549], ["Ga", 0.9715, 0.0548, 0.6543], ["O", 0.2606, 0.6543, 0.7876], ["O", 0.8038, 0.7435, 0.7013], ["Ga", 0.7637, 0.7534, 0.7559], ["O", 0.0235, 0.4145, 0.6714], ["O", 0.8727, 0.9054, 0.6328], ["Ga", 0.3989, 0.3013, 0.6819], ["O", 0.1237, 0.0914, 0.7828], ["O", 0.5418, 0.5962, 0.8126], ["O", 0.6376, 0.4193, 0.598], ["O", 0.3634, 0.4524, 0.4108], ["Ga", 0.0291, 0.968, 0.7561], ["O", 0.9302, 0.6472, 0.4099], ["O", 0.0541, 0.8393, 0.9787], ["Ga", 0.4554, 0.6359, 0.6678], ["Ga", 0.7811, 0.5, 0.5631], ["Ga", 0.5422, 0.043, 0.619], ["Ga", 0.3221, 0.1402, 0.5173], ["Ga", 0.0983, 0.3839, 0.7229], ["O", 0.2519, 0.2475, 0.9784], ["Ga", 0.354, 0.4751, 0.5955], ["O", 0.5472, 0.3205, 0.7189], ["O", 0.2197, 0.9946, 0.4979], ["O", 0.8284, 0.2952, 0.9511], ["Ga", 0.8186, 0.2411, 0.4944], ["O", 0.4758, 0.5557, 0.4775], ["O", 0.9167, 0.9418, 0.5578], ["Ga", 0.4471, 0.6761, 0.7733], ["O", 0.7533, 0.4721, 0.6749], ["O", 0.751, 0.0761, 0.503], ["O", 0.308, 0.4518, 0.8557], ["O", 0.4914, 0.1344, 0.5366], ["Ga", 0.864, 0.4317, 0.7865], ["O", 0.8996, 0.381, 0.5946], ["O", 0.4108, 0.1913, 0.6365], ["O", 0.7051, 0.3718, 0.5214], ["Ga", 0.6518, 0.5561, 0.4918], ["O", 0.592, 0.851, 0.4117], ["O", 0.3733, 0.8647, 0.4393], ["Ga", 0.0596, 0.266, 0.5707]]}, "structure_after_r2scan": {"lattice_angstrom": [[8.708, 4.354, 0.0], [-4.354, 8.708, 0.0], [0.0, 0.0, 33.556]], "sites_fractional": [["Si", 0.0041, 0.9981, 0.3872], ["Si", 0.2992, 0.0982, 0.3879], ["Si", 0.2194, 0.4084, 0.3874], ["Si", 0.5042, 0.5034, 0.3877], ["Si", 0.4329, 0.8206, 0.3951], ["Si", 0.7197, 0.9037, 0.3856], ["Si", 0.5843, 0.1956, 0.3861], ["Si", 0.8752, 0.2853, 0.3975], ["Si", 0.791, 0.5966, 0.3866], ["Si", 0.0765, 0.6866, 0.3887], ["C", 0.2508, 0.2502, 0.3568], ["C", 0.3547, 0.9486, 0.3578], ["C", 0.4514, 0.659, 0.3596], ["C", 0.5468, 0.3509, 0.3556], ["C", 0.6512, 0.0504, 0.3554], ["C", 0.7536, 0.7489, 0.3545], ["C", 0.8483, 0.4399, 0.3599], ["C", 0.9491, 0.1536, 0.3597], ["C", 0.0516, 0.8462, 0.3569], ["C", 0.1497, 0.5497, 0.356], ["Si", 0.0987, 0.2027, 0.3254], ["Si", 0.2034, 0.8972, 0.3252], ["Si", 0.3009, 0.6048, 0.3253], ["Si", 0.3989, 0.3001, 0.3236], ["Si", 0.5007, 0.999, 0.3239], ["Si", 0.5995, 0.7024, 0.3244], ["Si", 0.6999, 0.3971, 0.3247], ["Si", 0.8011, 0.1026, 0.3245], ["Si", 0.9024, 0.799, 0.3234], ["Si", 0.9988, 0.4953, 0.3253], ["C", 0.15, 0.05, 0.292], ["C", 0.45, 0.15, 0.292], ["C", 0.35, 0.45, 0.292], ["C", 0.65, 0.55, 0.292], ["C", 0.55, 0.85, 0.292], ["C", 0.85, 0.95, 0.292], ["C", 0.75, 0.25, 0.292], ["C", 0.05, 0.35, 0.292], ["C", 0.95, 0.65, 0.292], ["C", 0.25, 0.75, 0.292], ["Si", 0.0, 0.0, 0.2595], ["Si", 0.3, 0.1, 0.2595], ["Si", 0.2, 0.4, 0.2595], ["Si", 0.5, 0.5, 0.2595], ["Si", 0.4, 0.8, 0.2595], ["Si", 0.7, 0.9, 0.2595], ["Si", 0.6, 0.2, 0.2595], ["Si", 0.9, 0.3, 0.2595], ["Si", 0.8, 0.6, 0.2595], ["Si", 0.1, 0.7, 0.2595], ["C", 0.25, 0.25, 0.2271], ["C", 0.35, 0.95, 0.2271], ["C", 0.45, 0.65, 0.2271], ["C", 0.55, 0.35, 0.2271], ["C", 0.65, 0.05, 0.2271], ["C", 0.75, 0.75, 0.2271], ["C", 0.85, 0.45, 0.2271], ["C", 0.95, 0.15, 0.2271], ["C", 0.05, 0.85, 0.2271], ["C", 0.15, 0.55, 0.2271], ["Si", 0.1, 0.2, 0.1946], ["Si", 0.2, 0.9, 0.1946], ["Si", 0.3, 0.6, 0.1946], ["Si", 0.4, 0.3, 0.1946], ["Si", 0.5, 1.0, 0.1946], ["Si", 0.6, 0.7, 0.1946], ["Si", 0.7, 0.4, 0.1946], ["Si", 0.8, 0.1, 0.1946], ["Si", 0.9, 0.8, 0.1946], ["Si", 1.0, 0.5, 0.1946], ["C", 0.15, 0.05, 0.1622], ["C", 0.45, 0.15, 0.1622], ["C", 0.35, 0.45, 0.1622], ["C", 0.65, 0.55, 0.1622], ["C", 0.55, 0.85, 0.1622], ["C", 0.85, 0.95, 0.1622], ["C", 0.75, 0.25, 0.1622], ["C", 0.05, 0.35, 0.1622], ["C", 0.95, 0.65, 0.1622], ["C", 0.25, 0.75, 0.1622], ["Si", 0.0, 0.0, 0.1298], ["Si", 0.3, 0.1, 0.1298], ["Si", 0.2, 0.4, 0.1298], ["Si", 0.5, 0.5, 0.1298], ["Si", 0.4, 0.8, 0.1298], ["Si", 0.7, 0.9, 0.1298], ["Si", 0.6, 0.2, 0.1298], ["Si", 0.9, 0.3, 0.1298], ["Si", 0.8, 0.6, 0.1298], ["Si", 0.1, 0.7, 0.1298], ["C", 0.25, 0.25, 0.0973], ["C", 0.35, 0.95, 0.0973], ["C", 0.45, 0.65, 0.0973], ["C", 0.55, 0.35, 0.0973], ["C", 0.65, 0.05, 0.0973], ["C", 0.75, 0.75, 0.0973], ["C", 0.85, 0.45, 0.0973], ["C", 0.95, 0.15, 0.0973], ["C", 0.05, 0.85, 0.0973], ["C", 0.15, 0.55, 0.0973], ["Si", 0.0985, 0.1981, 0.064], ["Si", 0.2016, 0.8976, 0.0655], ["Si", 0.2998, 0.5994, 0.065], ["Si", 0.3995, 0.3013, 0.0651], ["Si", 0.4984, 0.0031, 0.0655], ["Si", 0.5993, 0.7033, 0.0651], ["Si", 0.703, 0.4027, 0.0638], ["Si", 0.8011, 0.1012, 0.0656], ["Si", 0.8991, 0.7987, 0.0652], ["Si", 0.9952, 0.4968, 0.0627], ["C", 0.1536, 0.0449, 0.0334], ["C", 0.4493, 0.1539, 0.0323], ["C", 0.349, 0.4493, 0.032], ["C", 0.6508, 0.557, 0.0314], ["C", 0.5471, 0.8555, 0.0335], ["C", 0.8507, 0.9508, 0.0343], ["C", 0.7528, 0.2496, 0.0318], ["C", 0.0427, 0.3438, 0.0286], ["C", 0.9447, 0.6498, 0.0308], ["C", 0.2501, 0.7478, 0.0326], ["Si", 0.007, 0.9808, 0.003], ["Si", 0.2996, 0.0991, 0.0011], ["Si", 0.1984, 0.3959, 0.0002], ["Si", 0.4972, 0.5092, 0.002], ["Si", 0.3991, 0.8035, 0.0016], ["Si", 0.6953, 0.9181, 0.0033], ["Si", 0.6007, 0.2041, 0.0019], ["Si", 0.8998, 0.2609, 0.9939], ["Si", 0.7877, 0.634, 0.9969], ["Si", 0.1008, 0.6926, 0.0012], ["O", 0.0462, 0.5604, 0.7269], ["Ga", 0.7459, 0.0032, 0.5542], ["O", 0.6359, 0.8852, 0.5842], ["Ga", 0.558, 0.967, 0.7259], ["O", 0.9827, 0.6391, 0.6364], ["O", 0.1738, 0.7009, 0.426], ["O", 0.7644, 0.5475, 0.7575], ["O", 0.3176, 0.7408, 0.6661], ["O", 0.6816, 0.142, 0.5931], ["O", 0.151, 0.5461, 0.9784], ["O", 0.1388, 0.8073, 0.5801], ["O", 0.5881, 0.8106, 0.7585], ["O", 0.387, 0.6504, 0.5898], ["O", 0.2433, 0.2411, 0.7072], ["Ga", 0.4934, 0.4786, 0.8535], ["O", 0.967, 0.1149, 0.9777], ["O", 0.1491, 0.8221, 0.7364], ["Ga", 0.9933, 0.6188, 0.5047], ["O", 0.2065, 0.3553, 0.7712], ["Ga", 0.5939, 0.2266, 0.7754], ["O", 0.6117, 0.4302, 0.8902], ["O", 0.2752, 0.2724, 0.4843], ["O", 0.4956, 0.5881, 0.7211], ["O", 0.4328, 0.1694, 0.7914], ["O", 0.3775, 0.0023, 0.7231], ["Ga", 0.6476, 0.4699, 0.72], ["Ga", 0.9169, 0.5703, 0.6866], ["O", 0.6023, 0.9524, 0.6706], ["O", 0.9201, 0.2646, 0.4473], ["Ga", 0.0976, 0.9272, 0.5363], ["O", 0.4433, 0.1485, 0.4108], ["O", 0.8048, 0.5555, 0.9558], ["Ga", 0.7081, 0.4174, 0.934], ["O", 0.4491, 0.6548, 0.9786], ["O", 0.1998, 0.1152, 0.5617], ["O", 0.6572, 0.619, 0.5448], ["Ga", 0.0434, 0.4679, 0.6221], ["O", 0.9303, 0.6164, 0.5593], ["O", 0.3952, 0.4516, 0.6508], ["Ga", 0.2068, 0.8391, 0.4606], ["O", 0.1759, 0.4074, 0.589], ["O", 0.8143, 0.1715, 0.6645], ["O", 0.8376, 0.5518, 0.4818], ["O", 0.5581, 0.3607, 0.9767], ["O", 0.1515, 0.0428, 0.412], ["O", 0.9292, 0.3043, 0.7441], ["Ga", 0.7293, 0.8177, 0.6593], ["Ga", 0.2579, 0.8884, 0.6978], ["Ga", 0.2815, 0.792, 0.6136], ["O", 0.6495, 0.5489, 0.4118], ["O", 0.7218, 0.3185, 0.8026], ["Ga", 0.5678, 0.7105, 0.5832], ["O", 0.0653, 0.1644, 0.6217], ["O", 0.6464, 0.0596, 0.9789], ["O", 0.9948, 0.2599, 0.5196], ["O", 0.8605, 0.9511, 0.4106], ["O", 0.9291, 0.8032, 0.7784], ["O", 0.6105, 0.6834, 0.6381], ["Ga", 0.207, 0.4709, 0.8136], ["O", 0.3788, 0.9475, 0.6044], ["Ga", 0.9564, 0.7722, 0.5942], ["O", 0.1629, 0.9598, 0.6552], ["Ga", 0.0836, 0.674, 0.7686], ["Ga", 0.3384, 0.448, 0.4995], ["O", 0.3501, 0.9509, 0.9787], ["Ga", 0.5763, 0.2732, 0.5574], ["O", 0.1464, 0.4996, 0.4981], ["O", 0.74, 0.7846, 0.9781], ["O", 0.6886, 0.0857, 0.747], ["O", 0.0168, 0.5239, 0.8072], ["O", 0.9505, 0.0225, 0.7113], ["O", 0.1037, 0.3777, 0.4194], ["Ga", 0.7617, 0.3147, 0.6333], ["Ga", 0.0918, 0.3309, 0.4725], ["O", 0.0664, 0.7885, 0.497], ["Ga", 0.2478, 0.0875, 0.6182], ["Ga", 0.2737, 0.1721, 0.7638], ["Ga", 0.8323, 0.168, 0.7192], ["O", 0.7154, 0.243, 0.4126], ["O", 0.418, 0.3904, 0.5493], ["Ga", 0.9749, 0.0401, 0.6551], ["O", 0.2661, 0.6403, 0.7872], ["O", 0.8078, 0.7297, 0.7016], ["Ga", 0.7676, 0.7387, 0.7563], ["O", 0.0265, 0.4003, 0.6715], ["O", 0.8768, 0.891, 0.6334], ["Ga", 0.4026, 0.2867, 0.6822], ["O", 0.1286, 0.0773, 0.7829], ["O", 0.546, 0.5821, 0.812], ["O", 0.6411, 0.4047, 0.5983], ["O", 0.3635, 0.4524, 0.4104], ["Ga", 0.0325, 0.9538, 0.7569], ["O", 0.9282, 0.6462, 0.4097], ["O", 0.0539, 0.839, 0.9787], ["Ga", 0.461, 0.6205, 0.668], ["Ga", 0.7842, 0.485, 0.563], ["Ga", 0.5454, 0.0287, 0.6189], ["Ga", 0.3246, 0.1279, 0.5172], ["Ga", 0.1029, 0.3709, 0.7228], ["O", 0.2522, 0.2476, 0.9783], ["Ga", 0.3579, 0.4595, 0.5959], ["O", 0.5501, 0.3068, 0.7192], ["O", 0.2251, 0.9814, 0.4982], ["O", 0.8327, 0.2961, 0.9512], ["Ga", 0.8234, 0.2271, 0.4937], ["O", 0.48, 0.5409, 0.4786], ["O", 0.9227, 0.9304, 0.5587], ["Ga", 0.4518, 0.6637, 0.7733], ["O", 0.7566, 0.4581, 0.6753], ["O", 0.752, 0.0649, 0.5043], ["O", 0.3141, 0.4405, 0.8556], ["O", 0.4913, 0.1208, 0.5383], ["Ga", 0.8703, 0.4183, 0.7869], ["O", 0.9029, 0.3664, 0.5949], ["O", 0.4135, 0.1765, 0.6368], ["O", 0.7093, 0.357, 0.5216], ["Ga", 0.6562, 0.5428, 0.4918], ["O", 0.5911, 0.8529, 0.4112], ["O", 0.3729, 0.8541, 0.4388], ["Ga", 0.0615, 0.2506, 0.571]]}, "definitions": "The barrier for holes is the channel's valence edge less the insulator's, and that for electrons is the insulator's conduction edge less the channel's. By our own rule, the glass's valence edge passes over one filled level for every 20 anions, which in oxides usually puts it 0.2 to 0.7 eV under the highest, and with nitrogen can put it further. Its conduction edge passes over up to as many empty levels that are spread over fewer than ten atoms.", "run_times": ["r²SCAN and HSE06 on the channel's crystal in our DFT code (8 atoms): 9 s on 16 vCPUs (AMD EPYC).", "melt, quench and vibrations of the glass with PET-MAD, 6 runs (125 atoms): 2,142 to 2,286 s each on 4 vCPUs (AMD EPYC).", "r²SCAN relaxation of the glass in our DFT code, 6 runs (125 atoms): 135 to 645 s each on 16 vCPUs (AMD EPYC, Intel Xeon).", "levels of the glass in our DFT code, once with HSE06 and twice with dielectric-dependent PBE0, 6 runs (125 atoms): 434 to 827 s each on 16 vCPUs (AMD EPYC).", "melt and quench of the insulator on the channel with PET-MAD, 10 runs (250 atoms): 698 to 1,848 s each on 16 vCPUs (AMD EPYC, Intel Xeon).", "r²SCAN relaxation of the stack in our DFT code, 10 runs (250 atoms): 93 to 293 s each on 16 vCPUs (AMD EPYC, Intel Xeon)."]}